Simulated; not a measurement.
{"reaction": "[ZnF2]2 → 2 ZnF2", "what": "Splitting the dimer of zinc difluoride, in the gas", "about": "Each species is calculated as one uncharged molecule in vacuum, in its lowest form found, whatever its form in a real solid, liquid or vapour. Molecules are chosen to fill series, and some have never been made.", "series": ["Splitting the dimer of MF2, in the gas", "Splitting the dimer of ZnFZ, in the gas", "Splitting the dimer of ZnZ2, in the gas"], "method": {"program": "The DFT code, in Gaussian basis sets, with all electrons and scalar relativity (X2C).", "structures": "Shapes, conformers and spins were searched with the learned potential OrbMol-v2. The lowest few of each spin were then relaxed in PBE0-D3(BJ), which also gave the harmonic vibrations. That used x2c-TZVPPall on C and H, and the energies' basis on other atoms.", "energies": "Single points on those structures, each with a search for lower electronic states, in x2c-TZVPPall (quadruple zeta from K on) with added diffuse functions, and with no counterpoise correction. Open shells are unrestricted, and so is a singlet where that lowers it. Each species has the spin that is lowest in ωB97M-V, which is the main method. ωB97M(2) is a double hybrid.", "CCSD(T)": "On restricted Hartree–Fock orbitals, in x2c-TZVPPall, plus MP2's change on going to x2c-QZVPPall with added diffuse functions. Hf to Hg instead have cc-pwCVTZ-PP and cc-pwCVQZ-PP, with core potentials. The valence is correlated, with any shells just under it, and the rest is frozen. It isn't extrapolated to a complete basis.", "thermal_terms": "An ideal gas at 1 bar, of rigid rotors with PBE0-D3(BJ)'s unscaled harmonic vibrations. The entropy of modes under about 100 cm⁻¹ is damped by Grimme's formula. Only one conformer counts, so entropies and free energies of floppy molecules are rough. All the methods share these terms, and the spin–orbit shift.", "charges_and_bond_orders": "Intrinsic charges and spin populations come from the DFT code's own form of intrinsic atomic orbitals, and bond orders are Wiberg–Mayer indices in similar orbitals.", "spin_orbit_coupling": "Only degenerate radicals' first-order lowering is counted, from their PBE0 orbitals, or for a free atom from the DFT code's built-in PBE atom."}, "check_against_measurements": "This reaction counts as unchecked, as the check had too few cases like it. On 20 measured enthalpies of splitting dimers (halides of Li, Na, K, Al, Ga, In, Sn and Fe, and Al2Me6), ωB97M-V is off by a mean of 5 kJ/mol (3.1%), and passes the marks that were set beforehand.", "check_of_the_search": "Of 139 random reactions that were searched again, with 2.5 times the effort and other random starts, 0 of 263 species and 2 of 32 saddles came out over 4 kJ/mol lower. The largest fall in a barrier was 41 kJ/mol (13%). The reaction enthalpies moved by a mean of 0.1 kJ/mol (0.04%). That leaves out 1 whose repeat hadn't ended.", "products_less_reactants": {"enthalpy_at_298_K_kJ_per_mol": {"ωB97M-V": 125.4, "PBE0-D3(BJ)": 119.0, "r²SCAN-D4": 124.9, "ωB97M(2)": 123.9, "CCSD(T)": 141.9}, "agreement": "The 5 values agree on its sign. They span 23 kJ/mol, or 18% of ωB97M-V's.", "its_parts_kJ_per_mol": {"ωB97M-V electronic energy": 126.9, "spin–orbit shift": 0.0, "PBE0-D3(BJ) zero-point energy": -1.9, "heating to 298 K": 0.4}, "PBE0-D3(BJ)_entropy_at_298_K_J_per_mol_K": 130, "ωB97M-V_Gibbs_energy_at_1_bar_kJ_per_mol": {"298 K": 87, "500 K": 58, "700 K": 30}, "D3(BJ)_dispersion's_part_of_PBE0's_value_kJ_per_mol": 5.1}, "ceilings_on_the_rate": {"method": "A rough ceiling, as no path was searched: the equilibrium constant, times the rate at which the two products would rejoin if every collision of hard spheres 5 Å across did so, and at most kT/h. A barrier to rejoining, a change of spin or the need to line up makes the real rate lower, perhaps by powers of ten. It's the forward rate alone, in the high-pressure limit, so a small molecule at a reactor's pressure can be far slower, and a surface far faster. The rates aren't checked against measurements, and an error of 10 kJ/mol changes one 8-fold at 300 °C. The methods share their entropies, whose error can be tenfold too, and isn't in the spread.", "200 °C": {"log10_of_the_rate_per_s": {"ωB97M-V": 2.6, "PBE0-D3(BJ)": 3.3, "r²SCAN-D4": 2.6, "ωB97M(2)": 2.7, "CCSD(T)": 0.7}, "spread_across_methods_in_powers_of_ten": 2.5, "in_ωB97M-V": {"set_by": "the products' parting", "ΔH_kJ_per_mol": 124, "log10_of_the_prefactor_of_exp(−ΔH/RT)_per_s": 16.2}}, "300 °C": {"log10_of_the_rate_per_s": {"ωB97M-V": 5.0, "PBE0-D3(BJ)": 5.6, "r²SCAN-D4": 5.0, "ωB97M(2)": 5.1, "CCSD(T)": 3.5}, "spread_across_methods_in_powers_of_ten": 2.1, "in_ωB97M-V": {"set_by": "the products' parting", "ΔH_kJ_per_mol": 123, "log10_of_the_prefactor_of_exp(−ΔH/RT)_per_s": 16.2}}, "400 °C": {"log10_of_the_rate_per_s": {"ωB97M-V": 6.7, "PBE0-D3(BJ)": 7.2, "r²SCAN-D4": 6.7, "ωB97M(2)": 6.8, "CCSD(T)": 5.4}, "spread_across_methods_in_powers_of_ten": 1.8, "in_ωB97M-V": {"set_by": "the products' parting", "ΔH_kJ_per_mol": 122, "log10_of_the_prefactor_of_exp(−ΔH/RT)_per_s": 16.2}}}, "species": [{"species": "[ZnF2]2", "name": "zinc difluoride dimer", "formula": "F4Zn2", "spin": "singlet", "starts_relaxed": {"by the learned potential": 40, "by DFT, until clearly higher": 3}, "in_PBE0-D3(BJ)": {"bonds_to_the_centre": [{"ligand": "F", "count": 2, "distances_Å": {"Zn–F": 1.739}, "bond_order": 0.4, "relaxed_force_constant_N_per_m": 401, "ligand's_intrinsic_charge_e": -0.78}, {"ligand": "F", "count": 2, "binds": "bridging", "distances_Å": {"Zn–F": [1.918, 1.918]}, "sum_of_those_bonds'_orders": 0.38, "ligand's_intrinsic_charge_e": -0.8}], "angles_degrees": {"F–Zn–F": [81, 139]}, "distance_between_the_centres_Å": 2.911, "bond_order_between_the_centres": 0.0, "centre's_charge_e": {"intrinsic": 1.57, "Bader": 1.44}, "dipole_moment_D": 0.0, "highest_filled_level_eV": -10.31, "orbital_gap_eV": 7.85, "zero_point_energy_kJ_per_mol": 22.8, "entropy_at_298_K_J_per_mol_K": 375, "strongest_harmonic_infrared_bands_[cm⁻¹,km/mol]": [[197, 61], [391, 103], [475, 96], [682, 207]], "atoms_Å": "Zn 0.000 0.000 0.000; F 1.392 -1.042 0.046; F -1.004 1.140 1.170; Zn -2.330 1.743 -0.077; F -3.722 2.785 -0.123; F -1.325 0.604 -1.248"}}, {"species": "ZnF2", "name": "zinc difluoride", "formula": "F2Zn", "spin": "singlet", "starts_relaxed": {"by the learned potential": 8, "by DFT, until clearly higher": 3}, "in_PBE0-D3(BJ)": {"bonds_to_the_centre": [{"ligand": "F", "count": 2, "distances_Å": {"Zn–F": 1.718}, "bond_order": 0.41, "relaxed_force_constant_N_per_m": 433, "ligand's_intrinsic_charge_e": -0.77}], "angles_degrees": {"F–Zn–F": [180]}, "centre's_charge_e": {"intrinsic": 1.54, "Bader": 1.38}, "dipole_moment_D": 0.0, "highest_filled_level_eV": -10.58, "orbital_gap_eV": 8.65, "zero_point_energy_kJ_per_mol": 10.4, "entropy_at_298_K_J_per_mol_K": 252, "strongest_harmonic_infrared_bands_[cm⁻¹,km/mol]": [[170, 78], [787, 114]], "atoms_Å": "Zn 0.000 0.000 0.000; F -1.458 0.330 0.846; F 1.458 -0.330 -0.846"}}], "notes_on_the_results": {"remarks": ["The dimer is bridged by 2 F."]}, "run_times": ["search over shapes, conformers and spins, with the learned potential OrbMol-v2, 2 runs (3 to 6 atoms): 12 to 38 s each on 4 vCPUs (AMD EPYC).", "PBE0-D3(BJ) relaxations and vibrations, in the DFT code, 2 runs (3 to 6 atoms): 72 to 509 s each on 4 vCPUs (AMD EPYC).", "single points in four functionals, with PBE0's charges and bond orders, in the DFT code, 2 runs (3 to 6 atoms): 24 to 76 s each on 4 vCPUs (AMD EPYC).", "CCSD(T) in a triple-zeta basis, and MP2 in a quadruple-zeta one, in the DFT code (6 atoms): 163 s on 8 vCPUs (AMD EPYC).", "CCSD(T) in a triple-zeta basis, and MP2 in a quadruple-zeta one, in the DFT code (3 atoms): 9 s on 4 vCPUs (AMD EPYC)."]}